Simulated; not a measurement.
{"formula": "C13H14N2O4", "space_group": "P2_1", "property": "orbital make-up of the electronic states", "method": {"name": "r²SCAN+rVV10, with Löwdin's projections of the states", "program": "our DFT code", "known_error": "In our tests on 61 crystals, our DFT code and VASP agreed within 0.05 eV on a centre and 1 point on a share nine times in ten, but another choice of orbitals often changes a share by 10 to 60% of itself, and typically moves a centre by 0.1 eV, or by 0.3 for an early metal's d and 0.7 for a metal's p."}, "notes": ["Our DFT code projects the states on free atoms' orbitals, made orthogonal by Löwdin's method, and our own script averages over energy, so counts and shares are approximate.", "A shell's centre is the mean energy of the middle 80% of its filled states, over all its element's atoms, and its marks are the means around their 10% and 90% points. Its count includes its share of the bonds, so a formally empty shell has one too.", "Energies are from the valence-band top, and states are counted down to −12 eV. A shell may have gaps between its marks, so its centre is a mean and needn't be a level. Weight in a distant band can pull a mark far out, and the centre too.", "The shares of the highest filled and the lowest empty state are means over any states that are degenerate with them. Those within 0.3 eV can differ, since a flatter band nearby can outweigh that state.", "The rest of the states lies in shells that aren't named, such as most elements' outer s, or in no orbital, as between the atoms.", "The remaining notes are on the crystal's structure and ground state.", "In a crystal of molecules, the gap in r²SCAN+rVV10 was typically 35 to 45% narrower than by G₀W₀ in our tests."], "caution": "Some of these results are doubtful; see the notes after them.", "structure": {"cell": {"a": 6.314, "b": 9.141, "c": 10.135, "beta": 103.3}, "sites": [["C", "2a", 0.0026, 0, 0.0506], ["C", "2a", 0.0229, 0.856, 0.6695], ["C", "2a", 0.0362, 0.8684, 0.1467], ["C", "2a", 0.0794, 0.1172, 0.6995], ["C", "2a", 0.1415, 0.6405, 0.3559], ["C", "2a", 0.1587, 0.9741, 0.7142], ["C", "2a", 0.1915, 0.8958, 0.2838], ["C", "2a", 0.1983, 0.3815, 0.3896], ["C", "2a", 0.2285, 0.4776, 0.0355], ["C", "2a", 0.2309, 0.2448, 0.7347], ["C", "2a", 0.2795, 0.5226, 0.4014], ["C", "2a", 0.3041, 0.6815, 0.7403], ["C", "2a", 0.3409, 0.3873, 0.9464], ["H", "2a", 0.0124, 0.0996, 0.1113], ["H", "2a", 0.1059, 0.7755, 0.1021], ["H", "2a", 0.1276, 1.004, -0.0073], ["H", "2a", 0.2293, 0.4152, 0.128], ["H", "2a", 0.2176, 0.314, 0.6447], ["H", "2a", 0.2771, 0.1756, 0.3916], ["H", "2a", 0.3185, 0.5788, 0.0654], ["H", "2a", 0.3288, 0.9562, 0.7613], ["H", "2a", 0.3241, 0.5647, 0.7286], ["H", "2a", 0.3388, 0.7123, 0.8474], ["H", "2a", 0.3623, 0.7968, 0.451], ["H", "2a", 0.3997, 0.2088, 0.7664], ["H", "2a", 0.4155, 0.7388, 0.6903], ["H", "2a", 0.4509, 0.5399, 0.4461], ["O", "2a", 0.0832, 0.7137, 0.6756], ["O", "2a", 0.2894, 0.0125, 0.3113], ["O", "2a", 0.3343, 0.2684, 0.4354], ["O", "2a", 0.4632, 0.8647, 0.0379], ["N", "2a", 0.185, 0.333, 0.8434], ["N", "2a", 0.2308, 0.7827, 0.3723]], "relaxed_in": "r²SCAN+rVV10", "starting_structure": "a measured one from the Crystallography Open Database"}, "values": {"filled_shells": {"C 2p": {"electrons_per_atom": 2.6, "centre_eV": -5.81, "lower_mark_eV": -9.8, "upper_mark_eV": -2.1}, "H 1s": {"electrons_per_atom": 0.6, "centre_eV": -6.13, "lower_mark_eV": -10.3, "upper_mark_eV": -3.1}, "O 2p": {"electrons_per_atom": 4.5, "centre_eV": -4.47, "lower_mark_eV": -8.5, "upper_mark_eV": -1.1}, "N 2p": {"electrons_per_atom": 3.4, "centre_eV": -5.97, "lower_mark_eV": -10.5, "upper_mark_eV": -1.1}}, "shares_within_0.3_eV_of_the_valence_band_top_percent": {"C 2p": 57, "O 2p": 31, "N 2p": 7, "H 1s": 3, "the rest": 2}, "shares_within_0.3_eV_of_the_conduction_band_bottom_percent": {"C 2p": 68, "O 2p": 16, "N 2p": 5, "H 1s": 5, "the rest": 6}, "shares_of_the_highest_filled_state_percent": {"C 2p": 56, "O 2p": 32, "N 2p": 7, "H 1s": 3, "the rest": 2}, "shares_of_the_lowest_empty_state_percent": {"C 2p": 68, "O 2p": 16, "H 1s": 5, "N 2p": 5, "the rest": 7}}, "ground_state": {"method": "r²SCAN+rVV10", "program": "our DFT code", "energy_above_hull_meV_per_atom": 193, "magnetic_order": "none"}, "notes_on_the_results": {"notes": ["What a shell has below the lowest energy that is counted, as in the 2s bands of N, O and F, is left out, so its count can be short. That limit may run through a band here, so the marks and centres of H 1s and N 2p may depend on it."]}, "run_times": {"this_property": ["Our DFT code, r²SCAN+rVV10 single point with density of states (66 atoms, 36 k-points, 324-point k-mesh for the density of states): 3.3 min on 16 vCPUs (Intel Xeon)."]}}